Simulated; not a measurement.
{"material": "amorphous B₀.₉La₀.₁O₁.₅ on GaN", "family": "amorphous insulators on GaN and silicon carbide", "design": {"channel": "GaN", "host": "B", "guest": "La", "share": 0.1, "nitrogen": 0}, "what": "one periodic stack of amorphous B₀.₉La₀.₁O₁.₅ and GaN(0001), with two interfaces", "formula": "Ga120La5B47H18N120O87", "method": "Quenched from the melt with the learned potential PET-MAD, and partly relaxed in r²SCAN with the channel's inner planes held. The barriers use this stack's line-up, HSE06 edges for the channel, and dielectric-dependent PBE0 edges for the vibrating glass. The channel is two mirrored halves, whose backs are capped with hydrogen and face each other across a gap.", "check_against_measurements": {"summary": "Barriers for holes were compared with 18 photoemission values from three groups, mostly of simple oxides on GaN. A change of insulator within one group's values was 0.63 eV off, against 1.03 eV for predicting no change, but among the metal oxides alone it was hardly better than predicting no change. Barriers for electrons failed the same check (1.6 eV off, no better than no change), and oxynitrides, the interface's own dipole and the other properties are unchecked.", "properties": {"barrier for holes": {"bar": "missed, with an error in a change of 0.63 eV, where 0.5 was allowed and predicting no change gives 1.03", "least_change_taken_as_resolved": "0.65 eV"}}, "failed": {"barrier for electrons": "an error in a change of 1.63 eV, against a bar of 0.50 and 1.60 for predicting no change"}}, "known_limit": "Against 12 measured cases on GaN and SiC, ten of this method's conduction edges were within about 0.8 eV, as often high as low. MgO's was about 3 eV too low, and that of an oxide of Al and Ti 1.5 eV too high. So a change in the barrier for electrons between insulators was no better than predicting none.", "caveats": ["By our own rule, a cell is partly crystallised if its cations' strongest Bragg peak is over half a perfect crystal's. Glassy ones have 0.15 to 0.4 of it, and some lie between.", "The hybrid's gaps of these glasses can miss those of real films by about 2 eV either way. Silica's is 9.9 eV against a measured 8.9 (Afanas'ev and Stesmans, 2000), and MgO's barriers on GaN are 2.3 eV for holes and 0.1 for electrons, against a measured 1.2 and 2.8 (Supardan and colleagues, 2019)."], "quench_ps": 13.8, "partly_crystallised": false, "strongest_bragg_peak_of_the_cations": 0.183, "barriers_ev": {"electrons": 4.008, "holes": 1.55}, "r2scan_gap_at_one_k_point_ev": 1.641, "largest_force_left_ev_angstrom": 0.112, "structure_from_learned_potential": {"lattice_angstrom": [[9.567, 5.524, 0.0], [-9.567, 5.524, 0.0], [0.0, 0.0, 47.721]], "sites_fractional": [["Ga", 0.0014, 0.4976, 0.5893], ["Ga", 0.1747, 0.828, 0.591], ["Ga", 0.9993, 0.0031, 0.5881], ["Ga", 0.1648, 0.3345, 0.5876], ["Ga", 0.3378, 0.6604, 0.5881], ["Ga", 0.3328, 0.1666, 0.5897], ["Ga", 0.4955, 0.4916, 0.5857], ["Ga", 0.6693, 0.8372, 0.5843], ["Ga", 0.5042, 0.0031, 0.5855], ["Ga", 0.6747, 0.3285, 0.5893], ["Ga", 0.829, 0.6708, 0.5902], ["Ga", 0.8334, 0.1643, 0.5828], ["N", 0.1703, 0.6629, 0.5755], ["N", 0.3327, 0.9994, 0.576], ["N", 0.1684, 0.1678, 0.5753], ["N", 0.3305, 0.4946, 0.5727], ["N", 0.4996, 0.8335, 0.5743], ["N", 0.5046, 0.3272, 0.5758], ["N", 0.6631, 0.6649, 0.574], ["N", 0.8359, 0.9983, 0.5715], ["N", 0.6673, 0.1653, 0.5717], ["N", 0.8359, 0.5055, 0.577], ["N", 0.0051, 0.8339, 0.5781], ["N", 0.9987, 0.3333, 0.5734], ["Ga", 0.1671, 0.6661, 0.5343], ["Ga", 0.3323, 0.9999, 0.5342], ["Ga", 0.1672, 0.1672, 0.534], ["Ga", 0.3325, 0.4994, 0.5328], ["Ga", 0.4994, 0.833, 0.5331], ["Ga", 0.5008, 0.3315, 0.5341], ["Ga", 0.6666, 0.666, 0.5332], ["Ga", 0.8341, 0.9998, 0.5318], ["Ga", 0.6664, 0.167, 0.5321], ["Ga", 0.8337, 0.5008, 0.5348], ["Ga", 0.001, 0.8331, 0.535], ["Ga", 0.0008, 0.3345, 0.5329], ["N", 0.0, 0.5, 0.5201], ["N", 0.1667, 0.8333, 0.5201], ["N", 0.0, 0.0, 0.5201], ["N", 0.1667, 0.3333, 0.5201], ["N", 0.3333, 0.6667, 0.5201], ["N", 0.3333, 0.1667, 0.5201], ["N", 0.5, 0.5, 0.5201], ["N", 0.6667, 0.8333, 0.5201], ["N", 0.5, 0.0, 0.5201], ["N", 0.6667, 0.3333, 0.5201], ["N", 0.8333, 0.6667, 0.5201], ["N", 0.8333, 0.1667, 0.5201], ["Ga", 0.0, 0.5, 0.4791], ["Ga", 0.1667, 0.8333, 0.4791], ["Ga", 0.0, 0.0, 0.4791], ["Ga", 0.1667, 0.3333, 0.4791], ["Ga", 0.3333, 0.6667, 0.4791], ["Ga", 0.3333, 0.1667, 0.4791], ["Ga", 0.5, 0.5, 0.4791], ["Ga", 0.6667, 0.8333, 0.4791], ["Ga", 0.5, 0.0, 0.4791], ["Ga", 0.6667, 0.3333, 0.4791], ["Ga", 0.8333, 0.6667, 0.4791], ["Ga", 0.8333, 0.1667, 0.4791], ["N", 0.1667, 0.6667, 0.4657], ["N", 0.3333, 1.0, 0.4657], ["N", 0.1667, 0.1667, 0.4657], ["N", 0.3333, 0.5, 0.4657], ["N", 0.5, 0.8333, 0.4657], ["N", 0.5, 0.3333, 0.4657], ["N", 0.6667, 0.6667, 0.4657], ["N", 0.8333, 1.0, 0.4657], ["N", 0.6667, 0.1667, 0.4657], ["N", 0.8333, 0.5, 0.4657], ["N", 0.0, 0.8333, 0.4657], ["N", 1.0, 0.3333, 0.4657], ["Ga", 0.1667, 0.6667, 0.4247], ["Ga", 0.3333, 1.0, 0.4247], ["Ga", 0.1667, 0.1667, 0.4247], ["Ga", 0.3333, 0.5, 0.4247], ["Ga", 0.5, 0.8333, 0.4247], ["Ga", 0.5, 0.3333, 0.4247], ["Ga", 0.6667, 0.6667, 0.4247], ["Ga", 0.8333, 1.0, 0.4247], ["Ga", 0.6667, 0.1667, 0.4247], ["Ga", 0.8333, 0.5, 0.4247], ["Ga", 0.0, 0.8333, 0.4247], ["Ga", 1.0, 0.3333, 0.4247], ["N", 0.0, 0.5, 0.4113], ["N", 0.1667, 0.8333, 0.4113], ["N", 0.0, 0.0, 0.4113], ["N", 0.1667, 0.3333, 0.4113], ["N", 0.3333, 0.6667, 0.4113], ["N", 0.3333, 0.1667, 0.4113], ["N", 0.5, 0.5, 0.4113], ["N", 0.6667, 0.8333, 0.4113], ["N", 0.5, 0.0, 0.4113], ["N", 0.6667, 0.3333, 0.4113], ["N", 0.8333, 0.6667, 0.4113], ["N", 0.8333, 0.1667, 0.4113], ["Ga", 0.0, 0.5, 0.3703], ["Ga", 0.1667, 0.8333, 0.3703], ["Ga", 0.0, 0.0, 0.3703], ["Ga", 0.1667, 0.3333, 0.3703], ["Ga", 0.3333, 0.6667, 0.3703], ["Ga", 0.3333, 0.1667, 0.3703], ["Ga", 0.5, 0.5, 0.3703], ["Ga", 0.6667, 0.8333, 0.3703], ["Ga", 0.5, 0.0, 0.3703], ["Ga", 0.6667, 0.3333, 0.3703], ["Ga", 0.8333, 0.6667, 0.3703], ["Ga", 0.8333, 0.1667, 0.3703], ["N", 0.1667, 0.6667, 0.3568], ["N", 0.3333, 1.0, 0.3568], ["N", 0.1667, 0.1667, 0.3568], ["N", 0.3333, 0.5, 0.3568], ["N", 0.5, 0.8333, 0.3568], ["N", 0.5, 0.3333, 0.3568], ["N", 0.6667, 0.6667, 0.3568], ["N", 0.8333, 1.0, 0.3568], ["N", 0.6667, 0.1667, 0.3568], ["N", 0.8333, 0.5, 0.3568], ["N", 0.0, 0.8333, 0.3568], ["N", 1.0, 0.3333, 0.3568], ["H", 0.3333, 1.0, 0.3355], ["H", 0.1667, 0.1667, 0.3355], ["H", 0.3333, 0.5, 0.3355], ["H", 0.5, 0.8333, 0.3355], ["H", 0.6667, 0.6667, 0.3355], ["H", 0.6667, 0.1667, 0.3355], ["H", 0.8333, 0.5, 0.3355], ["H", 0.0, 0.8333, 0.3355], ["H", 1.0, 0.3333, 0.3355], ["Ga", 0.9977, 0.5011, 0.9988], ["Ga", 0.174, 0.836, 0.0002], ["Ga", 0.9917, 0.9969, 0.9992], ["Ga", 0.169, 0.3367, 0.9982], ["Ga", 0.3277, 0.658, 0.9999], ["Ga", 0.3267, 0.1575, 0.9979], ["Ga", 0.4996, 0.5003, 0.9984], ["Ga", 0.6632, 0.8307, 0.0079], ["Ga", 0.5022, 0.0005, 0.0012], ["Ga", 0.6719, 0.333, 0.9984], ["Ga", 0.8326, 0.666, 0.003], ["Ga", 0.8384, 0.1711, 0.0016], ["N", 0.1638, 0.6656, 0.0132], ["N", 0.3371, 0.0011, 0.0145], ["N", 0.1603, 0.1636, 0.0115], ["N", 0.3372, 0.4983, 0.0142], ["N", 0.4944, 0.8283, 0.0135], ["N", 0.4985, 0.3296, 0.01], ["N", 0.6645, 0.6645, 0.0152], ["N", 0.8302, 0.9978, 0.0153], ["N", 0.6697, 0.167, 0.0138], ["N", 0.8324, 0.5006, 0.0141], ["N", 0.0027, 0.8359, 0.0122], ["N", 0.0037, 0.3387, 0.0133], ["Ga", 0.1657, 0.6661, 0.054], ["Ga", 0.3336, 0.0007, 0.0547], ["Ga", 0.1663, 0.1672, 0.0533], ["Ga", 0.334, 0.4996, 0.0543], ["Ga", 0.497, 0.8324, 0.0552], ["Ga", 0.4997, 0.3325, 0.0528], ["Ga", 0.6656, 0.6643, 0.0559], ["Ga", 0.8348, 0.0013, 0.0559], ["Ga", 0.6673, 0.1672, 0.0545], ["Ga", 0.8336, 0.499, 0.0546], ["Ga", 0.0013, 0.8346, 0.0541], ["Ga", 0.0019, 0.3352, 0.054], ["N", 0.0, 0.5, 0.0678], ["N", 0.1667, 0.8333, 0.0678], ["N", 0.0, 0.0, 0.0678], ["N", 0.1667, 0.3333, 0.0678], ["N", 0.3333, 0.6667, 0.0678], ["N", 0.3333, 0.1667, 0.0678], ["N", 0.5, 0.5, 0.0678], ["N", 0.6667, 0.8333, 0.0678], ["N", 0.5, 0.0, 0.0678], ["N", 0.6667, 0.3333, 0.0678], ["N", 0.8333, 0.6667, 0.0678], ["N", 0.8333, 0.1667, 0.0678], ["Ga", 0.0, 0.5, 0.1088], ["Ga", 0.1667, 0.8333, 0.1088], ["Ga", 0.0, 0.0, 0.1088], ["Ga", 0.1667, 0.3333, 0.1088], ["Ga", 0.3333, 0.6667, 0.1088], ["Ga", 0.3333, 0.1667, 0.1088], ["Ga", 0.5, 0.5, 0.1088], ["Ga", 0.6667, 0.8333, 0.1088], ["Ga", 0.5, 0.0, 0.1088], ["Ga", 0.6667, 0.3333, 0.1088], ["Ga", 0.8333, 0.6667, 0.1088], ["Ga", 0.8333, 0.1667, 0.1088], ["N", 0.1667, 0.6667, 0.1223], ["N", 0.3333, 1.0, 0.1223], ["N", 0.1667, 0.1667, 0.1223], ["N", 0.3333, 0.5, 0.1223], ["N", 0.5, 0.8333, 0.1223], ["N", 0.5, 0.3333, 0.1223], ["N", 0.6667, 0.6667, 0.1223], ["N", 0.8333, 1.0, 0.1223], ["N", 0.6667, 0.1667, 0.1223], ["N", 0.8333, 0.5, 0.1223], ["N", 0.0, 0.8333, 0.1223], ["N", 1.0, 0.3333, 0.1223], ["Ga", 0.1667, 0.6667, 0.1633], ["Ga", 0.3333, 1.0, 0.1633], ["Ga", 0.1667, 0.1667, 0.1633], ["Ga", 0.3333, 0.5, 0.1633], ["Ga", 0.5, 0.8333, 0.1633], ["Ga", 0.5, 0.3333, 0.1633], ["Ga", 0.6667, 0.6667, 0.1633], ["Ga", 0.8333, 1.0, 0.1633], ["Ga", 0.6667, 0.1667, 0.1633], ["Ga", 0.8333, 0.5, 0.1633], ["Ga", 0.0, 0.8333, 0.1633], ["Ga", 1.0, 0.3333, 0.1633], ["N", 0.0, 0.5, 0.1767], ["N", 0.1667, 0.8333, 0.1767], ["N", 0.0, 0.0, 0.1767], ["N", 0.1667, 0.3333, 0.1767], ["N", 0.3333, 0.6667, 0.1767], ["N", 0.3333, 0.1667, 0.1767], ["N", 0.5, 0.5, 0.1767], ["N", 0.6667, 0.8333, 0.1767], ["N", 0.5, 0.0, 0.1767], ["N", 0.6667, 0.3333, 0.1767], ["N", 0.8333, 0.6667, 0.1767], ["N", 0.8333, 0.1667, 0.1767], ["Ga", 0.0, 0.5, 0.2177], ["Ga", 0.1667, 0.8333, 0.2177], ["Ga", 0.0, 0.0, 0.2177], ["Ga", 0.1667, 0.3333, 0.2177], ["Ga", 0.3333, 0.6667, 0.2177], ["Ga", 0.3333, 0.1667, 0.2177], ["Ga", 0.5, 0.5, 0.2177], ["Ga", 0.6667, 0.8333, 0.2177], ["Ga", 0.5, 0.0, 0.2177], ["Ga", 0.6667, 0.3333, 0.2177], ["Ga", 0.8333, 0.6667, 0.2177], ["Ga", 0.8333, 0.1667, 0.2177], ["N", 0.1667, 0.6667, 0.2311], ["N", 0.3333, 1.0, 0.2311], ["N", 0.1667, 0.1667, 0.2311], ["N", 0.3333, 0.5, 0.2311], ["N", 0.5, 0.8333, 0.2311], ["N", 0.5, 0.3333, 0.2311], ["N", 0.6667, 0.6667, 0.2311], ["N", 0.8333, 1.0, 0.2311], ["N", 0.6667, 0.1667, 0.2311], ["N", 0.8333, 0.5, 0.2311], ["N", 0.0, 0.8333, 0.2311], ["N", 1.0, 0.3333, 0.2311], ["H", 0.3333, 1.0, 0.2525], ["H", 0.1667, 0.1667, 0.2525], ["H", 0.3333, 0.5, 0.2525], ["H", 0.5, 0.8333, 0.2525], ["H", 0.6667, 0.6667, 0.2525], ["H", 0.6667, 0.1667, 0.2525], ["H", 0.8333, 0.5, 0.2525], ["H", 0.0, 0.8333, 0.2525], ["H", 1.0, 0.3333, 0.2525], ["B", 0.859, 0.7986, 0.9452], ["B", 0.2286, 0.7778, 0.7201], ["O", 0.8898, 0.1483, 0.9661], ["La", 0.0041, 0.5436, 0.6858], ["O", 0.1977, 0.1576, 0.7638], ["O", 0.4642, 0.4779, 0.6234], ["B", 0.5244, 0.5675, 0.7665], ["B", 0.7019, 0.168, 0.6337], ["O", 0.8636, 0.3796, 0.8725], ["O", 0.2769, 0.1007, 0.9616], ["O", 0.0809, 0.5576, 0.7811], ["O", 0.7835, 0.3236, 0.7145], ["O", 0.1379, 0.3442, 0.6258], ["La", 0.7824, 0.8424, 0.8743], ["B", 0.0027, 0.1315, 0.8345], ["O", 0.0087, 0.931, 0.8902], ["B", 0.4624, 0.0038, 0.6472], ["B", 0.8209, 0.0155, 0.9571], ["O", 0.7213, 0.3335, 0.9619], ["O", 0.9543, 0.5699, 0.8424], ["O", 0.0068, 0.7071, 0.7617], ["B", 0.1491, 0.3889, 0.8385], ["B", 0.6166, 0.8929, 0.7771], ["O", 0.3653, 0.8319, 0.7203], ["O", 0.2973, 0.6276, 0.9626], ["O", 0.45, 0.5921, 0.746], ["O", 0.2142, 0.5066, 0.9211], ["O", 0.9792, 0.816, 0.9337], ["O", 0.557, 0.0089, 0.9163], ["O", 0.1086, 0.1956, 0.72], ["O", 0.6987, 0.642, 0.8519], ["O", 0.206, 0.8548, 0.9621], ["La", 0.4776, 0.7401, 0.6956], ["O", 0.5842, 0.6754, 0.6522], ["B", 0.6357, 0.0333, 0.8926], ["O", 0.4047, 0.8221, 0.8358], ["B", 0.7771, 0.1007, 0.6768], ["O", 0.6653, 0.6533, 0.7697], ["O", 0.7338, 0.8966, 0.7669], ["O", 0.2227, 0.813, 0.6277], ["B", 0.4497, 0.965, 0.7714], ["O", 0.3563, 0.8561, 0.7871], ["B", 0.037, 0.6981, 0.8316], ["O", 0.7239, 0.7366, 0.9293], ["B", 0.5906, 0.5349, 0.8396], ["O", 0.1423, 0.6457, 0.7341], ["O", 0.8299, 0.0265, 0.6635], ["La", 0.1716, 0.6829, 0.922], ["B", 0.3227, 0.5001, 0.7329], ["O", 0.2057, 0.9644, 0.9195], ["O", 0.7186, 0.2942, 0.6245], ["O", 0.6857, 0.9487, 0.9481], ["O", 0.0194, 0.4815, 0.6275], ["O", 0.8502, 0.3427, 0.9219], ["B", 0.5246, 0.3904, 0.7976], ["O", 0.0526, 0.1289, 0.806], ["O", 0.8987, 0.8305, 0.7764], ["B", 0.3993, 0.7741, 0.8033], ["B", 0.2081, 0.1501, 0.7323], ["B", 0.853, 0.2489, 0.7169], ["O", 0.0228, 0.3505, 0.6665], ["O", 0.8043, 0.1201, 0.7052], ["B", 0.1003, 0.3051, 0.7313], ["O", 0.8334, 0.6134, 0.6938], ["O", 0.4208, 0.0645, 0.762], ["B", 0.5861, 0.9926, 0.9433], ["B", 0.3723, 0.1728, 0.6526], ["O", 0.6178, 0.2855, 0.7492], ["B", 0.1241, 0.1419, 0.7848], ["B", 0.4265, 0.2652, 0.7016], ["B", 0.462, 0.8077, 0.8661], ["O", 0.7953, 0.6746, 0.9651], ["O", 0.0843, 0.2547, 0.8483], ["O", 0.785, 0.6915, 0.6275], ["B", 0.1679, 0.5364, 0.7985], ["O", 0.1486, 0.8149, 0.7034], ["B", 0.2749, 0.7752, 0.6498], ["O", 0.887, 0.9335, 0.9613], ["B", 0.2417, 0.4964, 0.948], ["B", 0.9406, 0.5242, 0.87], ["B", 0.7051, 0.7434, 0.6358], ["B", 0.8316, 0.016, 0.633], ["B", 0.0638, 0.9093, 0.9126], ["O", 0.3535, 0.2499, 0.725], ["O", 0.364, 0.2506, 0.675], ["O", 0.5402, 0.5534, 0.9608], ["O", 0.8928, 0.0184, 0.8429], ["B", 0.6497, 0.2992, 0.7218], ["O", 0.2173, 0.6626, 0.6665], ["O", 0.3137, 0.5177, 0.7051], ["O", 0.4269, 0.0913, 0.6593], ["O", 0.5499, 0.0436, 0.6241], ["O", 0.4735, 0.6871, 0.8677], ["B", 0.7639, 0.7921, 0.771], ["O", 0.9719, 0.4922, 0.9601], ["O", 0.3325, 0.7999, 0.8785], ["B", 0.8243, 0.2947, 0.8953], ["O", 0.9902, 0.7491, 0.8108], ["O", 0.9661, 0.04, 0.6245], ["B", 0.0598, 0.3941, 0.6393], ["O", 0.7192, 0.8703, 0.624], ["O", 0.209, 0.3746, 0.9616], ["O", 0.4153, 0.8741, 0.6583], ["O", 0.6093, 0.4565, 0.8194], ["O", 0.1066, 0.412, 0.813], ["O", 0.306, 0.1697, 0.6286], ["O", 0.2079, 0.4027, 0.7476], ["O", 0.3971, 0.6563, 0.6243], ["B", 0.9635, 0.7565, 0.7836], ["O", 0.1698, 0.0118, 0.7262], ["B", 0.6662, 0.6394, 0.951], ["B", 0.8463, 0.3892, 0.9484], ["O", 0.5816, 0.9853, 0.7657], ["O", 0.4612, 0.4457, 0.7809], ["B", 0.3883, 0.5565, 0.8562], ["O", 0.759, 0.1525, 0.8887], ["O", 0.5943, 0.9285, 0.8729], ["O", 0.4957, 0.2582, 0.7912], ["O", 0.9858, 0.3238, 0.7275], ["O", 0.5368, 0.7992, 0.7969], ["O", 0.4496, 0.4861, 0.8455], ["B", 0.288, 0.8003, 0.8513], ["B", 0.5071, 0.2031, 0.7667], ["B", 0.0805, 0.6385, 0.7601], ["O", 0.1703, 0.7866, 0.8411], ["O", 0.0997, 0.9739, 0.6783], ["La", 0.1063, 0.1735, 0.6651], ["O", 0.9968, 0.6122, 0.8913], ["O", 0.5086, 0.0017, 0.9635], ["O", 0.2463, 0.4981, 0.8546], ["B", 0.2341, 0.9776, 0.9485], ["O", 0.7994, 0.1229, 0.6211], ["O", 0.3031, 0.6286, 0.8029], ["B", 0.4709, 0.5955, 0.6329], ["B", 0.7659, 0.6743, 0.6997], ["B", 0.1384, 0.9376, 0.7019], ["O", 0.5655, 0.3017, 0.7012], ["O", 0.6963, 0.7324, 0.7057], ["O", 0.7026, 0.1501, 0.6637]]}, "structure_after_r2scan": {"lattice_angstrom": [[9.567, 5.524, 0.0], [-9.567, 5.524, 0.0], [0.0, 0.0, 47.721]], "sites_fractional": [["Ga", 0.0019, 0.4988, 0.5892], ["Ga", 0.1761, 0.8306, 0.5907], ["Ga", 0.0004, 0.0052, 0.5883], ["Ga", 0.1649, 0.3364, 0.588], ["Ga", 0.3388, 0.6624, 0.5886], ["Ga", 0.334, 0.1685, 0.59], ["Ga", 0.4962, 0.4934, 0.5861], ["Ga", 0.6704, 0.8391, 0.5848], ["Ga", 0.5044, 0.0045, 0.5859], ["Ga", 0.6755, 0.3304, 0.5893], ["Ga", 0.8297, 0.6721, 0.5904], ["Ga", 0.8338, 0.1657, 0.5829], ["N", 0.1714, 0.6647, 0.5755], ["N", 0.3343, 0.0023, 0.5756], ["N", 0.1695, 0.17, 0.5755], ["N", 0.3313, 0.4963, 0.573], ["N", 0.5007, 0.8353, 0.5745], ["N", 0.5053, 0.3295, 0.5758], ["N", 0.664, 0.6669, 0.5742], ["N", 0.8366, 0.9997, 0.5716], ["N", 0.6677, 0.1664, 0.5717], ["N", 0.8366, 0.5071, 0.5768], ["N", 0.0057, 0.8357, 0.578], ["N", 0.9992, 0.3342, 0.5733], ["Ga", 0.1674, 0.6663, 0.5344], ["Ga", 0.3327, 0.0005, 0.5342], ["Ga", 0.1674, 0.1677, 0.5342], ["Ga", 0.3325, 0.4995, 0.5331], ["Ga", 0.4995, 0.8333, 0.5334], ["Ga", 0.5008, 0.3319, 0.5343], ["Ga", 0.6666, 0.6663, 0.5334], ["Ga", 0.8342, 0.9999, 0.5319], ["Ga", 0.6663, 0.1671, 0.5322], ["Ga", 0.8339, 0.5012, 0.5348], ["Ga", 0.0011, 0.8335, 0.5351], ["Ga", 0.0009, 0.3346, 0.533], ["N", 0.0, 0.5, 0.5201], ["N", 0.1667, 0.8333, 0.5201], ["N", 0.0, 0.0, 0.5201], ["N", 0.1667, 0.3333, 0.5201], ["N", 0.3333, 0.6667, 0.5201], ["N", 0.3333, 0.1667, 0.5201], ["N", 0.5, 0.5, 0.5201], ["N", 0.6667, 0.8333, 0.5201], ["N", 0.5, 0.0, 0.5201], ["N", 0.6667, 0.3333, 0.5201], ["N", 0.8333, 0.6667, 0.5201], ["N", 0.8333, 0.1667, 0.5201], ["Ga", 0.0, 0.5, 0.4791], ["Ga", 0.1667, 0.8333, 0.4791], ["Ga", 0.0, 0.0, 0.4791], ["Ga", 0.1667, 0.3333, 0.4791], ["Ga", 0.3333, 0.6667, 0.4791], ["Ga", 0.3333, 0.1667, 0.4791], ["Ga", 0.5, 0.5, 0.4791], ["Ga", 0.6667, 0.8333, 0.4791], ["Ga", 0.5, 0.0, 0.4791], ["Ga", 0.6667, 0.3333, 0.4791], ["Ga", 0.8333, 0.6667, 0.4791], ["Ga", 0.8333, 0.1667, 0.4791], ["N", 0.1667, 0.6667, 0.4657], ["N", 0.3333, 1.0, 0.4657], ["N", 0.1667, 0.1667, 0.4657], ["N", 0.3333, 0.5, 0.4657], ["N", 0.5, 0.8333, 0.4657], ["N", 0.5, 0.3333, 0.4657], ["N", 0.6667, 0.6667, 0.4657], ["N", 0.8333, 1.0, 0.4657], ["N", 0.6667, 0.1667, 0.4657], ["N", 0.8333, 0.5, 0.4657], ["N", 0.0, 0.8333, 0.4657], ["N", 1.0, 0.3333, 0.4657], ["Ga", 0.1667, 0.6667, 0.4247], ["Ga", 0.3333, 1.0, 0.4247], ["Ga", 0.1667, 0.1667, 0.4247], ["Ga", 0.3333, 0.5, 0.4247], ["Ga", 0.5, 0.8333, 0.4247], ["Ga", 0.5, 0.3333, 0.4247], ["Ga", 0.6667, 0.6667, 0.4247], ["Ga", 0.8333, 1.0, 0.4247], ["Ga", 0.6667, 0.1667, 0.4247], ["Ga", 0.8333, 0.5, 0.4247], ["Ga", 0.0, 0.8333, 0.4247], ["Ga", 1.0, 0.3333, 0.4247], ["N", 0.0, 0.5, 0.4113], ["N", 0.1667, 0.8333, 0.4113], ["N", 0.0, 0.0, 0.4113], ["N", 0.1667, 0.3333, 0.4113], ["N", 0.3333, 0.6667, 0.4113], ["N", 0.3333, 0.1667, 0.4113], ["N", 0.5, 0.5, 0.4113], ["N", 0.6667, 0.8333, 0.4113], ["N", 0.5, 0.0, 0.4113], ["N", 0.6667, 0.3333, 0.4113], ["N", 0.8333, 0.6667, 0.4113], ["N", 0.8333, 0.1667, 0.4113], ["Ga", 0.0, 0.5, 0.3703], ["Ga", 0.1667, 0.8333, 0.3703], ["Ga", 0.0, 0.0, 0.3703], ["Ga", 0.1667, 0.3333, 0.3703], ["Ga", 0.3333, 0.6667, 0.3703], ["Ga", 0.3333, 0.1667, 0.3703], ["Ga", 0.5, 0.5, 0.3703], ["Ga", 0.6667, 0.8333, 0.3703], ["Ga", 0.5, 0.0, 0.3703], ["Ga", 0.6667, 0.3333, 0.3703], ["Ga", 0.8333, 0.6667, 0.3703], ["Ga", 0.8333, 0.1667, 0.3703], ["N", 0.1667, 0.6667, 0.3568], ["N", 0.3333, 1.0, 0.3568], ["N", 0.1667, 0.1667, 0.3568], ["N", 0.3333, 0.5, 0.3568], ["N", 0.5, 0.8333, 0.3568], ["N", 0.5, 0.3333, 0.3568], ["N", 0.6667, 0.6667, 0.3568], ["N", 0.8333, 1.0, 0.3568], ["N", 0.6667, 0.1667, 0.3568], ["N", 0.8333, 0.5, 0.3568], ["N", 0.0, 0.8333, 0.3568], ["N", 1.0, 0.3333, 0.3568], ["H", 0.3333, 1.0, 0.3355], ["H", 0.1667, 0.1667, 0.3355], ["H", 0.3333, 0.5, 0.3355], ["H", 0.5, 0.8333, 0.3355], ["H", 0.6667, 0.6667, 0.3355], ["H", 0.6667, 0.1667, 0.3355], ["H", 0.8333, 0.5, 0.3355], ["H", 0.0, 0.8333, 0.3355], ["H", 1.0, 0.3333, 0.3355], ["Ga", 0.9967, 0.5013, 0.9986], ["Ga", 0.1732, 0.8362, 0.9995], ["Ga", 0.9901, 0.9968, 0.9989], ["Ga", 0.1682, 0.3373, 0.998], ["Ga", 0.3272, 0.6585, 0.9994], ["Ga", 0.3252, 0.1574, 0.9977], ["Ga", 0.4984, 0.4998, 0.9984], ["Ga", 0.6631, 0.8308, 0.0077], ["Ga", 0.5022, 0.0014, 0.0009], ["Ga", 0.671, 0.3333, 0.9984], ["Ga", 0.8314, 0.6655, 0.0027], ["Ga", 0.8375, 0.1707, 0.0015], ["N", 0.1634, 0.6662, 0.013], ["N", 0.3364, 0.0008, 0.0143], ["N", 0.1595, 0.1642, 0.0115], ["N", 0.3365, 0.499, 0.0141], ["N", 0.4943, 0.8287, 0.0134], ["N", 0.4974, 0.3291, 0.0102], ["N", 0.6639, 0.6644, 0.0152], ["N", 0.83, 0.9982, 0.0155], ["N", 0.6694, 0.1676, 0.0138], ["N", 0.8318, 0.5009, 0.0141], ["N", 0.0016, 0.8358, 0.0119], ["N", 0.0026, 0.3385, 0.0132], ["Ga", 0.1655, 0.6663, 0.0538], ["Ga", 0.3336, 0.0006, 0.0544], ["Ga", 0.1659, 0.1671, 0.0531], ["Ga", 0.3339, 0.4997, 0.0541], ["Ga", 0.4969, 0.8325, 0.0549], ["Ga", 0.4995, 0.3323, 0.0527], ["Ga", 0.6655, 0.6644, 0.0557], ["Ga", 0.8348, 0.0015, 0.0558], ["Ga", 0.6672, 0.1673, 0.0543], ["Ga", 0.8335, 0.4992, 0.0545], ["Ga", 0.0013, 0.8346, 0.0538], ["Ga", 0.0017, 0.3352, 0.0539], ["N", 0.0, 0.5, 0.0678], ["N", 0.1667, 0.8333, 0.0678], ["N", 0.0, 0.0, 0.0678], ["N", 0.1667, 0.3333, 0.0678], ["N", 0.3333, 0.6667, 0.0678], ["N", 0.3333, 0.1667, 0.0678], ["N", 0.5, 0.5, 0.0678], ["N", 0.6667, 0.8333, 0.0678], ["N", 0.5, 0.0, 0.0678], ["N", 0.6667, 0.3333, 0.0678], ["N", 0.8333, 0.6667, 0.0678], ["N", 0.8333, 0.1667, 0.0678], ["Ga", 0.0, 0.5, 0.1088], ["Ga", 0.1667, 0.8333, 0.1088], ["Ga", 0.0, 0.0, 0.1088], ["Ga", 0.1667, 0.3333, 0.1088], ["Ga", 0.3333, 0.6667, 0.1088], ["Ga", 0.3333, 0.1667, 0.1088], ["Ga", 0.5, 0.5, 0.1088], ["Ga", 0.6667, 0.8333, 0.1088], ["Ga", 0.5, 0.0, 0.1088], ["Ga", 0.6667, 0.3333, 0.1088], ["Ga", 0.8333, 0.6667, 0.1088], ["Ga", 0.8333, 0.1667, 0.1088], ["N", 0.1667, 0.6667, 0.1223], ["N", 0.3333, 1.0, 0.1223], ["N", 0.1667, 0.1667, 0.1223], ["N", 0.3333, 0.5, 0.1223], ["N", 0.5, 0.8333, 0.1223], ["N", 0.5, 0.3333, 0.1223], ["N", 0.6667, 0.6667, 0.1223], ["N", 0.8333, 1.0, 0.1223], ["N", 0.6667, 0.1667, 0.1223], ["N", 0.8333, 0.5, 0.1223], ["N", 0.0, 0.8333, 0.1223], ["N", 1.0, 0.3333, 0.1223], ["Ga", 0.1667, 0.6667, 0.1633], ["Ga", 0.3333, 1.0, 0.1633], ["Ga", 0.1667, 0.1667, 0.1633], ["Ga", 0.3333, 0.5, 0.1633], ["Ga", 0.5, 0.8333, 0.1633], ["Ga", 0.5, 0.3333, 0.1633], ["Ga", 0.6667, 0.6667, 0.1633], ["Ga", 0.8333, 1.0, 0.1633], ["Ga", 0.6667, 0.1667, 0.1633], ["Ga", 0.8333, 0.5, 0.1633], ["Ga", 0.0, 0.8333, 0.1633], ["Ga", 1.0, 0.3333, 0.1633], ["N", 0.0, 0.5, 0.1767], ["N", 0.1667, 0.8333, 0.1767], ["N", 0.0, 0.0, 0.1767], ["N", 0.1667, 0.3333, 0.1767], ["N", 0.3333, 0.6667, 0.1767], ["N", 0.3333, 0.1667, 0.1767], ["N", 0.5, 0.5, 0.1767], ["N", 0.6667, 0.8333, 0.1767], ["N", 0.5, 0.0, 0.1767], ["N", 0.6667, 0.3333, 0.1767], ["N", 0.8333, 0.6667, 0.1767], ["N", 0.8333, 0.1667, 0.1767], ["Ga", 0.0, 0.5, 0.2177], ["Ga", 0.1667, 0.8333, 0.2177], ["Ga", 0.0, 0.0, 0.2177], ["Ga", 0.1667, 0.3333, 0.2177], ["Ga", 0.3333, 0.6667, 0.2177], ["Ga", 0.3333, 0.1667, 0.2177], ["Ga", 0.5, 0.5, 0.2177], ["Ga", 0.6667, 0.8333, 0.2177], ["Ga", 0.5, 0.0, 0.2177], ["Ga", 0.6667, 0.3333, 0.2177], ["Ga", 0.8333, 0.6667, 0.2177], ["Ga", 0.8333, 0.1667, 0.2177], ["N", 0.1667, 0.6667, 0.2311], ["N", 0.3333, 1.0, 0.2311], ["N", 0.1667, 0.1667, 0.2311], ["N", 0.3333, 0.5, 0.2311], ["N", 0.5, 0.8333, 0.2311], ["N", 0.5, 0.3333, 0.2311], ["N", 0.6667, 0.6667, 0.2311], ["N", 0.8333, 1.0, 0.2311], ["N", 0.6667, 0.1667, 0.2311], ["N", 0.8333, 0.5, 0.2311], ["N", 0.0, 0.8333, 0.2311], ["N", 1.0, 0.3333, 0.2311], ["H", 0.3333, 1.0, 0.2525], ["H", 0.1667, 0.1667, 0.2525], ["H", 0.3333, 0.5, 0.2525], ["H", 0.5, 0.8333, 0.2525], ["H", 0.6667, 0.6667, 0.2525], ["H", 0.6667, 0.1667, 0.2525], ["H", 0.8333, 0.5, 0.2525], ["H", 0.0, 0.8333, 0.2525], ["H", 1.0, 0.3333, 0.2525], ["B", 0.8511, 0.7945, 0.9448], ["B", 0.2526, 0.8022, 0.7206], ["O", 0.8812, 0.1444, 0.9658], ["La", 0.0166, 0.5584, 0.6892], ["O", 0.2075, 0.1833, 0.7632], ["O", 0.4691, 0.4837, 0.6239], ["B", 0.5466, 0.5967, 0.7648], ["B", 0.7039, 0.172, 0.6338], ["O", 0.8498, 0.3773, 0.8726], ["O", 0.2721, 0.1011, 0.9616], ["O", 0.105, 0.5746, 0.7814], ["O", 0.7949, 0.3363, 0.7139], ["O", 0.1401, 0.3496, 0.626], ["La", 0.7797, 0.8538, 0.8716], ["B", 0.0224, 0.1335, 0.8343], ["O", 0.9976, 0.9409, 0.8915], ["B", 0.4651, 0.0088, 0.6476], ["B", 0.8137, 0.0128, 0.9562], ["O", 0.7189, 0.3364, 0.9619], ["O", 0.9465, 0.5629, 0.8416], ["O", 0.0499, 0.7425, 0.7633], ["B", 0.1596, 0.3925, 0.8372], ["B", 0.6384, 0.9175, 0.7803], ["O", 0.3899, 0.8611, 0.7193], ["O", 0.2964, 0.6296, 0.9622], ["O", 0.4706, 0.6225, 0.7447], ["O", 0.2141, 0.509, 0.9207], ["O", 0.973, 0.8156, 0.9335], ["O", 0.541, 0.0015, 0.9155], ["O", 0.1263, 0.2186, 0.7189], ["O", 0.7052, 0.6466, 0.8534], ["O", 0.2028, 0.8557, 0.9614], ["La", 0.5084, 0.7703, 0.6966], ["O", 0.5878, 0.6807, 0.6529], ["B", 0.6238, 0.0339, 0.8921], ["O", 0.4025, 0.8269, 0.834], ["B", 0.7864, 0.1121, 0.6768], ["O", 0.6865, 0.6846, 0.7683], ["O", 0.7616, 0.9292, 0.7714], ["O", 0.2391, 0.8307, 0.6266], ["B", 0.4615, 0.9745, 0.7723], ["O", 0.3661, 0.8541, 0.7849], ["B", 0.0259, 0.69, 0.8302], ["O", 0.7167, 0.732, 0.9293], ["B", 0.6003, 0.5455, 0.839], ["O", 0.1745, 0.6709, 0.7352], ["O", 0.8347, 0.0335, 0.6635], ["La", 0.1673, 0.6827, 0.921], ["B", 0.3454, 0.5273, 0.731], ["O", 0.1973, 0.968, 0.9193], ["O", 0.7195, 0.2973, 0.6243], ["O", 0.6824, 0.9501, 0.9452], ["O", 0.0202, 0.4849, 0.627], ["O", 0.8493, 0.3467, 0.9221], ["B", 0.541, 0.4127, 0.7951], ["O", 0.1097, 0.1238, 0.8116], ["O", 0.9233, 0.8522, 0.7743], ["B", 0.4125, 0.7805, 0.8028], ["B", 0.2231, 0.1717, 0.732], ["B", 0.8674, 0.265, 0.7163], ["O", 0.0286, 0.3612, 0.667], ["O", 0.8197, 0.1357, 0.7049], ["B", 0.1187, 0.3287, 0.7301], ["O", 0.8507, 0.6334, 0.6968], ["O", 0.426, 0.0714, 0.7644], ["B", 0.5803, 0.9908, 0.9421], ["B", 0.3789, 0.1806, 0.653], ["O", 0.6247, 0.2823, 0.7481], ["B", 0.154, 0.1493, 0.787], ["B", 0.4391, 0.2805, 0.7013], ["B", 0.4572, 0.8124, 0.8639], ["O", 0.7913, 0.6706, 0.9648], ["O", 0.0889, 0.26, 0.8475], ["O", 0.7875, 0.695, 0.6277], ["B", 0.1901, 0.5439, 0.7974], ["O", 0.166, 0.8343, 0.705], ["B", 0.2799, 0.7852, 0.6495], ["O", 0.8761, 0.928, 0.9615], ["B", 0.2399, 0.4981, 0.9477], ["B", 0.9326, 0.5209, 0.8694], ["B", 0.7083, 0.7471, 0.6363], ["B", 0.8349, 0.0208, 0.6332], ["B", 0.0549, 0.9134, 0.9129], ["O", 0.3692, 0.2687, 0.7251], ["O", 0.3725, 0.2607, 0.675], ["O", 0.5356, 0.5483, 0.9608], ["O", 0.9015, 0.0241, 0.8391], ["B", 0.6593, 0.3076, 0.7211], ["O", 0.2108, 0.6722, 0.6653], ["O", 0.3442, 0.5457, 0.7031], ["O", 0.4319, 0.0976, 0.6598], ["O", 0.5521, 0.048, 0.6243], ["O", 0.4778, 0.6967, 0.8654], ["B", 0.7886, 0.8213, 0.7716], ["O", 0.9705, 0.4936, 0.9602], ["O", 0.3227, 0.7955, 0.876], ["B", 0.8159, 0.2954, 0.8957], ["O", 0.9702, 0.7381, 0.8105], ["O", 0.969, 0.0446, 0.6246], ["B", 0.0627, 0.4013, 0.6396], ["O", 0.7225, 0.874, 0.6243], ["O", 0.2051, 0.376, 0.9614], ["O", 0.4195, 0.8795, 0.6588], ["O", 0.624, 0.4785, 0.8171], ["O", 0.1266, 0.4156, 0.8107], ["O", 0.3124, 0.1761, 0.6288], ["O", 0.2282, 0.4308, 0.745], ["O", 0.3995, 0.6599, 0.6248], ["B", 0.9811, 0.7739, 0.7833], ["O", 0.1839, 0.0331, 0.7262], ["B", 0.6612, 0.6349, 0.9508], ["B", 0.8443, 0.3917, 0.9484], ["O", 0.599, 0.0064, 0.7687], ["O", 0.484, 0.471, 0.7777], ["B", 0.3952, 0.5634, 0.8547], ["O", 0.7491, 0.1522, 0.8901], ["O", 0.5858, 0.9365, 0.8711], ["O", 0.5062, 0.2782, 0.7894], ["O", 0.001, 0.344, 0.7267], ["O", 0.5567, 0.8182, 0.7991], ["O", 0.4581, 0.494, 0.8443], ["B", 0.2808, 0.7968, 0.8488], ["B", 0.5158, 0.2116, 0.7666], ["B", 0.1146, 0.6653, 0.7614], ["O", 0.1637, 0.7787, 0.8373], ["O", 0.1093, 0.9837, 0.6786], ["La", 0.112, 0.1811, 0.6652], ["O", 0.9949, 0.6117, 0.8902], ["O", 0.5102, 0.0035, 0.9633], ["O", 0.2528, 0.5018, 0.8538], ["B", 0.2284, 0.9788, 0.948], ["O", 0.8008, 0.1259, 0.6211], ["O", 0.3264, 0.6327, 0.8019], ["B", 0.4736, 0.6, 0.6336], ["B", 0.7914, 0.704, 0.701], ["B", 0.1524, 0.9542, 0.7025], ["O", 0.5779, 0.3166, 0.7005], ["O", 0.729, 0.7715, 0.7049], ["O", 0.707, 0.1564, 0.6638]]}, "definitions": "The barrier for holes is the channel's valence edge less the insulator's, and that for electrons is the insulator's conduction edge less the channel's. By our own rule, the glass's valence edge passes over one filled level for every 20 anions, which in oxides usually puts it 0.2 to 0.7 eV under the highest, and with nitrogen can put it further. Its conduction edge passes over up to as many empty levels that are spread over fewer than ten atoms.", "run_times": ["r²SCAN and HSE06 on the channel's crystal (4 atoms): 11 s on 16 vCPUs (Intel Xeon).", "melt, quench and vibrations of the glass with PET-MAD, 6 runs (125 atoms): 1,026 to 1,188 s each on 4 vCPUs (Intel Xeon).", "r²SCAN relaxation of the glass in the DFT code, 6 runs (125 atoms): 302 to 1,343 s each on 16 vCPUs (AMD EPYC, Intel Xeon).", "levels of the glass in the DFT code, once with HSE06 and twice with dielectric-dependent PBE0, 6 runs (125 atoms): 295 to 780 s each on 16 vCPUs (Intel Xeon).", "melt and quench of the insulator on the channel with PET-MAD, 10 runs (307 atoms): 1,076 to 1,894 s each on 16 vCPUs (AMD EPYC, Intel Xeon).", "r²SCAN relaxation of the stack in the DFT code, 10 runs (397 atoms): 549 to 1,030 s each on 16 vCPUs (Intel Xeon)."]}